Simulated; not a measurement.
{"formula": "Hf9TiIn2", "space_group": "P4/mmm", "property": "relaxed structure and formation energy", "method": {"name": "r²SCAN", "program": "dft", "known_error": "On alloys and other crystals with few anions or none in our tests, it missed measured formation enthalpies by 0.05 eV per atom and volumes by 1.5% on average. Its competing phases and elements may have used any of our builds. Put on one zero, their energies agreed within 0.13 meV per atom in nine of ten, but about one magnetic run in fifty ended in another state."}, "notes": ["A learned potential took the relaxation's first steps, and DFT finished it. No distortion of lower symmetry was looked for, except any that an order of spins or orbitals brings, so the crystal may be unstable against one.", "The values with spin–orbit coupling rest on a further run, with no atom moved. All the others leave it out.", "The hull is built from a list of measured and predicted phases of these elements, in the same method. Most of those were relaxed by a learned potential and then loosely by DFT, which in a few left the potential's cell as it was.", "In our tests the cohesive energies of 22 transition metals missed by 0.4 eV per atom on average, and a compound carries its elements' errors in proportion.", "The states at the Fermi level are averaged over about 0.1 eV.", "A label such as Hf1 counts that element's sites, in the structure's order.", "The formation energy is relative to hcp Hf, ω-Ti (lower in r²SCAN than its usual form) and tetragonal In.", "Our list of phases has no other structure of this formula, so none was compared."], "structure": {"cell": {"a": 4.409, "c": 13.239}, "sites": [["Hf", "1a", 0, 0, 0], ["Hf", "2e", 0, 0.5, 0.5], ["Hf", "2g", 0, 0, 0.3357], ["Hf", "4i", 0, 0.5, 0.1629], ["Ti", "1c", 0.5, 0.5, 0], ["In", "2h", 0.5, 0.5, 0.332]], "relaxed_in": "r²SCAN", "before_relaxation": {"source": "a calculated one from the Alexandria database", "space_group": "P4/mmm", "cell": {"a": 4.415, "c": 13.281}, "sites": [["Hf", "1a", 0, 0, 0], ["Hf", "2e", 0, 0.5, 0.5], ["Hf", "2g", 0, 0, 0.3353], ["Hf", "4i", 0, 0.5, 0.1622], ["Ti", "1c", 0.5, 0.5, 0], ["In", "2h", 0.5, 0.5, 0.3318]]}}, "values": {"formation_energy_eV_per_atom": -0.097, "energy_above_hull_meV_per_atom": 28, "cohesive_energy_eV_per_atom": 5.66, "band_gap_eV": 0.0, "states_at_fermi_level_per_eV_per_atom": 0.88, "unenhanced_sommerfeld_coefficient_mJ_per_K2_per_mol_of_atoms": 2.07, "density_g_per_cm3": 12.15, "volume_Å3_per_atom": 21.45, "magnetic_order": "none", "formation_energy_with_spin_orbit_eV_per_atom": -0.097, "band_gap_with_spin_orbit_eV": 0.0, "states_at_fermi_level_with_spin_orbit_per_eV_per_atom": 0.91, "dimensions_of_bonding": 3, "is_polar": false, "nearest_neighbours_Å": {"Hf–Hf": 3.08, "Hf–Ti": 3.08, "Hf–In": 3.12}, "neighbours": {"Hf1": "8 Hf at 3.08 Å and 4 Ti at 3.12 Å [cuboctahedron]", "Hf2": "8 Hf (4 at 3.10 and 4 at 3.12 Å) and 4 In at 3.13 Å [cuboctahedron]", "Hf3": "8 Hf (4 at 3.10 and 4 at 3.18 Å) and 4 In at 3.12 Å [cuboctahedron]", "Hf4": "8 Hf (2 at 3.08, 4 at 3.12 and 2 at 3.18 Å), 2 Ti at 3.08 Å and 2 In at 3.14 Å [cuboctahedron]", "Ti": "12 Hf (8 at 3.08 and 4 at 3.12 Å) [cuboctahedron]", "In": "12 Hf (4 at 3.12, 4 at 3.13 and 4 at 3.14 Å) [cuboctahedron]"}, "lowest_mixture_of_other_formulas": [{"formula": "Hf3In", "space_group": "I4/mmm", "share_of_atoms": 0.667, "formation_energy_eV_per_atom": -0.185, "structure_is_by_analogy": true}, {"formula": "Hf", "share_of_atoms": 0.208}, {"formula": "HfTi2", "space_group": "P6/mmm", "share_of_atoms": 0.125, "formation_energy_eV_per_atom": -0.017, "structure_is_from": "OQMD"}], "energy_above_that_mixture_meV_per_atom": 28}, "notes_on_the_results": {"notes": ["No lower state came from starting with parallel or opposed spins."]}, "run_times": {"relaxation_and_ground_state": ["The learned potential PET-MAD, first guess at the structure, which DFT may not use (12 atoms): 10 s on 4 vCPUs (Intel Xeon).", "r²SCAN single point, 14 runs (12 atoms): from 24 s (128 k-points, light settings) to 2.0 min (128 k-points, spin-polarised, light settings) on 4 vCPUs (Intel Xeon), summing to 11 min.", "r²SCAN relaxation (12 atoms, 144 k-points, 5 steps): 16 s on 16 vCPUs (Intel Xeon).", "r²SCAN single point with band energies (12 atoms, 243 k-points, bands at 111 k-points): 17 s on 16 vCPUs (AMD EPYC).", "r²SCAN single point with density of states (12 atoms, 147 k-points, 1,176-point k-mesh for the density of states): 19 s on 16 vCPUs (Intel Xeon).", "r²SCAN+SOC single point with density of states (12 atoms, 147 k-points, 1,176-point k-mesh for the density of states): 59 s on 16 vCPUs (Intel Xeon).", "Together these used 76 vCPU-minutes."]}}